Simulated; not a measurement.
{"formula": "NH4CsF2", "space_group": "Pnma", "property": "spin–orbit splittings at the band edges", "method": {"name": "r²SCAN with spin–orbit coupling", "program": "dft", "known_error": "In our tests on 11 semiconductors with no atom heavier than tellurium, r²SCAN's split-off energies were typically 5% under the measured ones (in Carrier and Wei, arXiv:cond-mat/0403409), while its gaps are usually too narrow, and its spin splittings have had only one test against measurement (Sakano et al., arXiv:1205.3005)."}, "notes": ["The bands, and so the gap, were made self-consistent with spin–orbit coupling, with no atom moved.", "The crystal has an inversion, which with time reversal keeps every level twofold, so no band's spins are split.", "Coordinates of k are in the reciprocal axes of the conventional cell.", "The remaining notes are on the crystal's structure and ground state.", "The gap in r²SCAN is typically 20 to 30% too narrow, by our tests."], "structure": {"cell": {"a": 7.189, "b": 4.139, "c": 13.622}, "sites": [["Cs", "4c", 0.1084, 0.25, 0.1444], ["N", "4c", 0.3574, 0.25, 0.8934], ["H", "4c", 0.2658, 0.25, 0.8331], ["H", "4c", 0.4895, 0.25, 0.8639], ["H", "8d", 0.1698, 0.545, 0.4361], ["F", "4c", 0.1365, 0.25, 0.7398], ["F", "4c", 0.2593, 0.25, 0.4984]], "relaxed_in": "r²SCAN", "starting_structure": "a calculated one from the Materials Project"}, "values": {"r²SCAN_gap_without_the_coupling_eV": 6.46, "r²SCAN_gap_with_the_coupling_eV": 6.45, "valence_top_at": "near k = (0, 0.42, 0)", "conduction_bottom_at": "Γ", "valence_spin_splitting_meV": 0, "valence_spin_splitting_coefficient_α_eV_Å": 0, "conduction_spin_splitting_meV": 0, "conduction_spin_splitting_coefficient_α_eV_Å": 0}, "ground_state": {"method": "r²SCAN", "program": "dft", "energy_above_hull_meV_per_atom": 0, "magnetic_order": "none"}, "notes_on_the_results": {"notes": ["Without the coupling, neither edge is a threefold level that lies clear of the other bands, so no split-off energy is given."]}, "run_times": {"this_property": ["r²SCAN+SOC single point with band energies (32 atoms, 24 k-points, with a search for the band edges over many further k-points): 25 s on 16 vCPUs (AMD EPYC)."]}}